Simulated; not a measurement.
{"formula": "MnGa2I6Cl2", "space_group": "C2/m", "property": "refractive index and optical absorption", "method": {"name": "r²SCAN+U+rVV10 by independent particles, moved to HSE06's gap, without excitons, local fields, phonons or spin–orbit coupling", "program": "dft", "known_error": "We have no test on magnets, and in our tests on 54 other crystals with direct gaps over 1.2 eV, it missed the refractive index measured below the gap by 3% on average."}, "notes": ["In a magnet one shift for all transitions is crude, and those within an ion's own shell, which colour many such crystals, are missing. Local fields would lower the index and the absorption most for light polarised perpendicular to its chains. If p, d or f levels of I form a band edge, spin–orbit coupling mixes them, which can brighten a weak or forbidden transition, though not one that parity forbids, and can shrink the spread between polarisations.", "Spin–orbit coupling, which is left out, narrows the band gap by an estimated 0.17 eV, and may move the onsets by as much.", "The onsets share the error of HSE06's gap. We have no test on such magnets, and in our tests on 44 magnetic insulators of 3d metals HSE06 missed the measured gap by 0.7 eV on average.", "The remaining notes are on the crystal's structure and ground state.", "In our tests on five chlorides and bromides, the gap in r²SCAN with a U was up to 1.5 eV too narrow.", "With spin–orbit coupling a gap in r²SCAN+U+rVV10 is usually too narrow, so it needn't be nearer the real one than the gap without.", "r²SCAN+U+rVV10 can choose the wrong magnetic order, or give one to a crystal that really has none."], "caution": "The crystal's structure or ground state is in some doubt; see the notes after the results.", "values": {"refractive_index_at_long_wavelengths": 2.03, "electronic_permittivity": 4.14, "refractive_index_at_589_nm": 2.12, "refractive_index_at_589_nm_by_polarisation": {"nearly perpendicular to the ab plane": 2.02, "along b": 2.14, "at 10° from a": 2.18}, "birefringence_at_long_wavelengths": 0.136, "birefringence_at_589_nm": 0.16, "abbe_number": 16, "onset_of_direct_absorption_at_1_per_μm_eV": 3.36, "onset_above_band_gap_eV": 0.18, "onset_of_direct_absorption_at_10_per_μm_eV": 3.78, "direct_absorption_at_589_nm_per_μm": 0, "efficiency_of_an_ideal_solar_cell_0.5_μm_thick_by_direct_absorption_percent": 1.9}, "structure": {"cell": {"a": 12.976, "b": 9.809, "c": 6.333, "beta": 97.61}, "sites": [["Mn", "2a", 0, 0, 0], ["Ga", "4i", 0.1966, 0, 0.6339], ["I", "4i", 0.3894, 0, 0.7365], ["I", "8j", 0.1054, 0.2064, 0.7767], ["Cl", "4i", 0.1676, 0, 0.2766]], "relaxed_in": "r²SCAN+U+rVV10 (U = 1.7 eV on Mn)", "starting_structure": "a calculated one from the Open Quantum Materials Database"}, "ground_state": {"method": "r²SCAN+U+rVV10", "program": "dft", "energy_above_hull_meV_per_atom": 25, "magnetic_order": "antiferromagnetic", "kind_of_order_is_decided_in_this_method": false}, "notes_on_the_results": {"notes": ["Every transition is moved up by 0.63 eV, which makes the least direct gap 3.26 eV, as in HSE06. The band gap in HSE06 is 3.19 eV, and without phonons nothing is absorbed between the two.", "The transition across r²SCAN+U+rVV10's least direct gap is forbidden or nearly so: its Kane energy 2|p|²/m is under 0.01 eV. The first transition at that point whose mean Kane energy is 1 eV or more lies 0.90 eV higher.", "Some polarisation reaches 1 per μm at 3.33 eV, and at 3.57 eV all of them do, a spread of 0.24 eV. The first polarisation lies along b and the last at 22° from a, 90° apart.", "Up to 10 eV, the mean ε₂, smoothed by 0.1 eV, has a peak of 5.8 at 7.0 eV.", "Sunlight (AM1.5G) offers 1.1 mA/cm² above the band gap of 3.19 eV, of which a film 500 nm thick on a mirror, with no reflection at its front, absorbs 0.7 by direct transitions. With only the radiative loss of a perfect absorber with that gap, a film's efficiency would be 1.9%.", "The remaining notes are on the crystal's structure and ground state.", "The magnetic order is undecided, since the lowest states are too close to rank with confidence.", "The ground state's band edges weren't searched for again with spin–orbit coupling, so its gap with that may be too wide."]}, "run_times": {"this_property": ["HSE06 single point with band energies (22 atoms, 16 k-points, bands at 3 k-points, spin-polarised): 91 s on 32 vCPUs (Intel Xeon).", "r²SCAN+U+rVV10 single point with independent-particle optics (22 atoms, 48 k-points, 302 bands, k·p interpolation between the k-points, spin-polarised): 3.5 min on 16 vCPUs (Intel Xeon).", "r²SCAN+U+rVV10 single point with independent-particle optics (22 atoms, 48 k-points, 1 k-point for the optics, 64 empty bands, spin-polarised): 75 s on 16 vCPUs (Intel Xeon).", "Together these used 2.1 vCPU-hours."]}}